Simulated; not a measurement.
{"layers_of": "SiH3", "formula": "SiH3", "series": "Only the coverage changes.", "face": "Mo(111)", "about": "Part of a network of reactions for the thermal atomic layer deposition of Mo on itself. The slab was cut from the crystal at rev-vdW-DF2's lattice (a = 3.149 Å), and is 9.7 Å thick, with its lowest 50% of atoms held. In rev-vdW-DF2 its surface energy is 8% above that of the lowest face that was tried, (110). In rev-vdW-DF2's tests of this slab with Cl, CO and an adatom, a finer k-mesh than the energies' moved an energy of adsorption by up to 0.03 eV (1.5%), a wider cell (where the site was the same) by 0.010 eV (0.6%), and more held layers by 0.06 eV (3.7%), where the percentages are of those energies' mean size.", "method": "Plane-wave PAW DFT in our DFT code. rev-vdW-DF2 made the structures and vibrations, from starts that learned potentials proposed, and r²SCAN+rVV10, optB88-vdW and RPBE are single points on those structures. optB88-vdW is close kin to rev-vdW-DF2, so their agreement shows little. RPBE has no dispersion, so it binds large fragments too weakly, to the slab and to each other. A star marks what is adsorbed. Energies are electronic, with no zero-point energy unless they say so. PET-MAD ran with D3 dispersion. The slab is Mo84, with its lowest 42 atoms held, in a cell of 1.20 nm² by 27.5 Å, with a dipole correction. Its k-mesh is 2×2 shifted for structures and 3×3 shifted for energies, which are extrapolated from a Gaussian smearing of 0.2 eV. Each energy had a search for lower electronic states. rev-vdW-DF2's also tested for a magnet, and the other methods have spin only where it found one. Each layer is the lowest that was found with every copy whole and touching the slab, and with no atom of the slab over about 1.8 Å from its site. It has to repeat with the cell, so an order that doesn't fit is missed. Copies may not come within bonding distance, of about 1.25 single bonds, except by metal, Si or B atoms, or as bare P. Nothing here tests a layer against breaking up, or against a compound of the film.", "known_errors": ["Against 9 binding energies of H, O and small molecules on Ru, Rh and Ir, derived from measurements, the mean absolute error was 0.33 eV (29% of the mean size) in rev-vdW-DF2, 0.49 (43%) in r²SCAN+rVV10, 0.33 (29%) in optB88-vdW and 0.29 (25%) in RPBE. In rev-vdW-DF2, all of them were too strong. RPBE's error is mostly that of NH₃ and two alkanes, which it binds too weakly or not at all. In rev-vdW-DF2, 7 differences between them of over 0.2 eV (0.61 on average) were 25% off, and 100% had the right sign. So rev-vdW-DF2 missed our pass mark (0.2 eV and 25%, with differences under 50% off and 85% right in sign). Trends between faces are barely tested. No measured case had a halogen, a precursor or a large ligand, or was on Mo or a compound.", "Against the 7 densest layers seen in vacuum on Ru and Rh, the mean absolute error was 0.10 of a layer (17% of the mean size) in rev-vdW-DF2, 0.14 (23%) in r²SCAN+rVV10, 0.10 (17%) in optB88-vdW and 0.08 (14%) in RPBE. Ours end where one more molecule binds by under 30 kT, partly at assumed temperatures, and Cl's and Br's were 56% and 31% too dense in rev-vdW-DF2, though slow sticking may limit the measured ones. Against 2 measured falls of binding with coverage on Ru, the mean absolute error was 0.18 eV (41% of the mean size) in rev-vdW-DF2, 0.15 (34%) in r²SCAN+rVV10, 0.18 (40%) in optB88-vdW and 0.07 (16%) in RPBE. So rev-vdW-DF2 met our pass mark (20% in the layers, and 0.2 eV and 50% in the falls). No measured case was of a large ligand, or on Mo or a compound.", "For 42 random fragments and faces, a search twice as long from another seed differed by 0.010 eV a copy on average over 216 counts (4% of their mean change with coverage), and 0.24 at worst, where no atom of the slab had moved by over 0.8 Å. Where one had, it was 0.037 eV a copy on average over 69 counts (11% of their mean change with coverage), and 0.23 at worst.", "In 54 random cases with no spin in the narrower cells, VASP's r²SCAN+rVV10 gave the changes in a copy's mean energy with coverage within 0.011 eV of this program's on average (2.4% of their mean size), and 0.05 eV at worst."], "search": "At each count the learned potential PET-MAD began 64 to 96 relaxations, of ordered and random arrangements and of changes to the lowest. Another learned potential also ranked the lowest, with short anneals. DFT relaxed up to 3 of each count, and a lower one may exist.", "reaction": "SiH4(g) → SiH3* + 0.5 H2(g)", "how_to_read": "A further copy's energy is the mean for those added since the row before. Structures have z from the clean slab's highest atom, and leave out H. Distances between copies leave out H. Only the last listed copy vibrates, with everything else still, and it needn't be a typical one.", "clean_face_in_rev-vdW-DF2": {"sides_Å": [[11.78, 0.0], [-5.89, 10.2]], "repeats_of_its_smallest_cell": 7, "work_function_eV": 4.27, "highest_atoms_Å": "Mo 2.52 6.31 -1.44; Mo 5.88 3.40 -1.44; Mo 9.25 0.48 -1.44; Mo -1.69 4.86 -1.44; Mo 1.68 1.94 -1.44; Mo -0.85 9.23 -1.44; Mo 6.72 7.77 -1.44; Mo -0.01 6.80 -0.72; Mo 3.36 3.88 -0.72; Mo 6.73 0.97 -0.72; Mo 7.57 5.34 -0.72; Mo -0.85 2.43 -0.72; Mo -3.37 9.71 -0.72; Mo 4.20 8.26 -0.72; Mo 1.67 8.74 0.00; Mo 5.04 5.83 0.00; Mo 8.41 2.91 0.00; Mo -2.53 7.28 0.00; Mo 0.83 4.37 0.00; Mo 4.20 1.45 0.00; Mo -0.01 0.00 0.00"}, "layers": [{"copies": 1, "per_nm²": 0.8, "each_further_copy_eV": {"rev-vdW-DF2": -2.6, "r²SCAN+rVV10": -2.98, "optB88-vdW": -2.37, "RPBE": -2.06, "range": "0.92 eV, 37% of their mean size (0.61 eV without RPBE)", "signs": "agree"}, "in_rev-vdW-DF2": {"copies_by_their_bonds": {"H to 1 Mo (×3); Si to 7 Mo": 1}, "bonds_to_the_slab_Å": {"H–Mo": "1.96 to 1.97", "Si–Mo": "2.45 to 3.03"}, "mean_bader_charge_e": -0.67, "work_function_eV": 4.34, "largest_move_of_a_slab_atom_Å": 0.17, "the_last_copy's_wavenumbers_cm-1": "230 232 322 506 553 557 979 982 1237 1409 1413 1429", "structure_Å": "Si -0.85 9.22 0.85"}}, {"copies": 2, "per_nm²": 1.7, "each_further_copy_eV": {"rev-vdW-DF2": -2.79, "r²SCAN+rVV10": -3.18, "optB88-vdW": -2.54, "RPBE": -2.23, "range": "0.95 eV, 35% of their mean size (0.64 eV without RPBE)", "signs": "agree"}, "mean_of_all_copies_eV": {"rev-vdW-DF2": -2.69, "r²SCAN+rVV10": -3.08, "optB88-vdW": -2.45, "RPBE": -2.14}, "in_rev-vdW-DF2": {"copies_by_their_bonds": {"H to 1 Mo (×3); Si to 7 Mo": 2}, "bonds_to_the_slab_Å": {"H–Mo": "1.90 to 1.97", "Si–Mo": "2.46 to 3.03"}, "to_the_nearest_other_copy_Å": "4.50", "mean_bader_charge_e": -0.65, "work_function_eV": 4.39, "largest_move_of_a_slab_atom_Å": 0.2, "the_last_copy's_wavenumbers_cm-1": "235 240 325 514 553 561 981 1064 1292 1372 1413 1433", "structure_Å": "Si -1.68 4.84 0.85; Si 6.70 7.78 0.85"}}, {"copies": 3, "per_nm²": 2.5, "each_further_copy_eV": {"rev-vdW-DF2": -2.96, "r²SCAN+rVV10": -3.35, "optB88-vdW": -2.69, "RPBE": -2.38, "range": "0.97 eV, 34% of their mean size (0.66 eV without RPBE)", "signs": "agree"}, "mean_of_all_copies_eV": {"rev-vdW-DF2": -2.78, "r²SCAN+rVV10": -3.17, "optB88-vdW": -2.53, "RPBE": -2.22}, "in_rev-vdW-DF2": {"copies_by_their_bonds": {"H to 1 Mo (×3); Si to 7 Mo": 3}, "bonds_to_the_slab_Å": {"H–Mo": "1.90 to 1.97", "Si–Mo": "2.46 to 3.04"}, "to_the_nearest_other_copy_Å": "4.47", "mean_bader_charge_e": -0.64, "work_function_eV": 4.4, "largest_move_of_a_slab_atom_Å": 0.21, "the_last_copy's_wavenumbers_cm-1": "242 248 328 524 556 568 1018 1128 1327 1382 1399 1438", "structure_Å": "Si -1.69 4.85 0.85; Si 1.70 1.94 0.84; Si 6.69 7.76 0.84"}}, {"copies": 4, "per_nm²": 3.3, "each_further_copy_eV": {"rev-vdW-DF2": -3.09, "r²SCAN+rVV10": -3.46, "optB88-vdW": -2.81, "RPBE": -2.48, "range": "0.98 eV, 33% of their mean size (0.65 eV without RPBE)", "signs": "agree"}, "mean_of_all_copies_eV": {"rev-vdW-DF2": -2.86, "r²SCAN+rVV10": -3.24, "optB88-vdW": -2.6, "RPBE": -2.29}, "in_rev-vdW-DF2": {"copies_by_their_bonds": {"H to 1 Mo (×3); Si to 7 Mo": 4}, "bonds_to_the_slab_Å": {"H–Mo": "1.90 to 1.91", "Si–Mo": "2.46 to 3.01"}, "to_the_nearest_other_copy_Å": "4.44", "mean_bader_charge_e": -0.62, "work_function_eV": 4.36, "largest_move_of_a_slab_atom_Å": 0.24, "the_last_copy's_wavenumbers_cm-1": "252 253 329 531 551 554 1125 1129 1354 1394 1396 1404", "structure_Å": "Si -1.69 4.82 0.85; Si -0.88 9.25 0.85; Si 2.56 6.33 0.85; Si 5.88 3.40 0.84"}}, {"copies": 5, "per_nm²": 4.2, "each_further_copy_eV": {"rev-vdW-DF2": -2.98, "r²SCAN+rVV10": -3.34, "optB88-vdW": -2.69, "RPBE": -2.35, "range": "0.99 eV, 35% of their mean size (0.65 eV without RPBE)", "signs": "agree"}, "mean_of_all_copies_eV": {"rev-vdW-DF2": -2.88, "r²SCAN+rVV10": -3.26, "optB88-vdW": -2.62, "RPBE": -2.3}, "in_rev-vdW-DF2": {"copies_by_their_bonds": {"H to 1 Mo (×3); Si to 7 Mo": 5}, "bonds_to_the_slab_Å": {"H–Mo": "1.86 to 1.97", "Si–Mo": "2.45 to 3.05"}, "to_the_nearest_other_copy_Å": "4.41 to 4.47", "mean_bader_charge_e": -0.61, "work_function_eV": 4.3, "largest_move_of_a_slab_atom_Å": 0.33, "the_last_copy's_wavenumbers_cm-1": "254 256 332 534 558 595 1119 1161 1373 1391 1398 1406", "structure_Å": "Si -1.70 4.84 0.85; Si 1.65 1.93 0.85; Si -0.86 9.24 0.85; Si 2.55 6.34 0.86; Si 5.91 3.40 0.85"}}, {"copies": 6, "per_nm²": 5.0, "each_further_copy_eV": {"rev-vdW-DF2": -3.08, "r²SCAN+rVV10": -3.43, "optB88-vdW": -2.78, "RPBE": -2.43, "range": "1.00 eV, 34% of their mean size (0.65 eV without RPBE)", "signs": "agree"}, "mean_of_all_copies_eV": {"rev-vdW-DF2": -2.92, "r²SCAN+rVV10": -3.29, "optB88-vdW": -2.65, "RPBE": -2.32}, "in_rev-vdW-DF2": {"copies_by_their_bonds": {"H to 1 Mo (×3); Si to 7 Mo": 6}, "bonds_to_the_slab_Å": {"H–Mo": "1.87 to 1.91", "Si–Mo": "2.45 to 3.03"}, "to_the_nearest_other_copy_Å": "4.41", "mean_bader_charge_e": -0.6, "work_function_eV": 4.21, "largest_move_of_a_slab_atom_Å": 0.34, "the_last_copy's_wavenumbers_cm-1": "256 261 335 537 590 614 1139 1193 1390 1397 1405 1413", "structure_Å": "Si -1.70 4.86 0.86; Si 1.69 1.93 0.86; Si -0.87 9.24 0.85; Si 2.54 6.33 0.86; Si 5.91 3.42 0.85; Si 9.27 0.46 0.85"}}, {"copies": 7, "per_nm²": 5.8, "each_further_copy_eV": {"rev-vdW-DF2": -3.09, "r²SCAN+rVV10": -3.43, "optB88-vdW": -2.78, "RPBE": -2.43, "range": "1.00 eV, 34% of their mean size (0.65 eV without RPBE)", "signs": "agree"}, "mean_of_all_copies_eV": {"rev-vdW-DF2": -2.94, "r²SCAN+rVV10": -3.31, "optB88-vdW": -2.67, "RPBE": -2.34}, "in_rev-vdW-DF2": {"copies_by_their_bonds": {"H to 1 Mo (×3); Si to 7 Mo": 7}, "bonds_to_the_slab_Å": {"H–Mo": "1.87", "Si–Mo": "2.45 to 3.00"}, "to_the_nearest_other_copy_Å": "4.45", "mean_bader_charge_e": -0.59, "work_function_eV": 4.07, "largest_move_of_a_slab_atom_Å": 0.34, "the_last_copy's_wavenumbers_cm-1": "262 263 337 562 620 622 1189 1192 1404 1404 1413 1414", "structure_Å": "Si 1.68 1.95 0.86; Si 6.73 7.78 0.86; Si 9.26 0.49 0.86; Si -0.84 9.23 0.86; Si -1.68 4.86 0.86; Si 2.53 6.32 0.86; Si 5.89 3.40 0.86"}}, {"copies": 8, "per_nm²": 6.7, "each_further_copy_eV": {"rev-vdW-DF2": 0.94, "r²SCAN+rVV10": 0.97, "optB88-vdW": 0.97, "RPBE": 1.33, "range": "0.39 eV, 37% of their mean size (0.03 eV without RPBE)", "signs": "agree"}, "mean_of_all_copies_eV": {"rev-vdW-DF2": -2.46, "r²SCAN+rVV10": -2.77, "optB88-vdW": -2.21, "RPBE": -1.88}, "in_rev-vdW-DF2": {"copies_by_their_bonds": {"H to 1 Mo (×3); Si to 7 Mo": 7, "Si to 1 Mo": 1}, "bonds_to_the_slab_Å": {"H–Mo": "1.84 to 1.88", "Si–Mo": "2.42 to 3.02"}, "to_the_nearest_other_copy_Å": "3.61 to 4.36", "mean_bader_charge_e": -0.51, "work_function_eV": 4.03, "largest_move_of_a_slab_atom_Å": 0.5, "the_last_copy_is_bonded": "H to 1 Mo (×3); Si to 7 Mo", "the_last_copy's_wavenumbers_cm-1": "265 267 337 561 616 623 1196 1200 1402 1404 1414 1423", "structure_Å": "Si 2.56 6.21 0.82; Si 9.33 0.57 0.82; Si 1.68 1.94 0.85; Si 6.74 7.77 0.86; Si -1.68 4.86 0.86; Si -0.95 9.25 0.82; Si 1.68 8.74 3.24; Si 5.89 3.40 0.86"}}], "denser_layers": "The search stopped once further copies bound over 3.5 eV more weakly than a lone one on PET-MAD. Beyond 7 in the cell further copies bind over 3.5 eV more weakly than a lone one in rev-vdW-DF2, so those rows are forced packings. A real layer may saturate well before that.", "unevenness": "In rev-vdW-DF2 these counts lie above patches of a thinner and a denser layer: 2 (0.50 eV a cell), 3 (0.47 eV a cell), 4 (0.33 eV a cell), 5 (0.29 eV a cell). Either the copies gather into islands, or the cell or the search missed a lower arrangement.", "whether_the_methods_agree_on_further_copies": {"margin_eV": 0.05, "on_each_member's_sign": {"agree": 8, "disagree": 0}, "on_each_pair's_order": {"agree": 24, "disagree": 0, "too_close_to_tell": 4}}, "run_times": ["a search for a fragment's layers with the learned potential PET-MAD (116 atoms): 2,438 s on 16 vCPUs (Intel Xeon).", "anneals by molecular dynamics, and relaxations with a learned potential, and not DFT, 8 runs (88 to 116 atoms): 106 to 140 s each on one shared H100.", "relaxations with a learned potential, and not DFT, 8 runs (88 to 116 atoms): 1 to 3 s each on one shared H100.", "rev-vdW-DF2 relaxation of a slab in our DFT code, 20 runs (84 to 116 atoms): 60 to 168 s each on 16 vCPUs (AMD EPYC, Intel Xeon).", "rev-vdW-DF2 single point on a slab in our DFT code, with a search for lower electronic states, 10 runs (84 to 116 atoms): 73 to 1,398 s each on 16 vCPUs (AMD EPYC, Intel Xeon).", "r²SCAN+rVV10 single point on a slab in our DFT code, with a search for lower electronic states, 9 runs (84 to 116 atoms): 220 to 931 s each on 16 vCPUs (AMD EPYC, Intel Xeon).", "optB88-vdW single point on a slab in our DFT code, with a search for lower electronic states, 9 runs (84 to 116 atoms): 70 to 140 s each on 16 vCPUs (AMD EPYC, Intel Xeon).", "RPBE single point on a slab in our DFT code, with a search for lower electronic states, 9 runs (84 to 116 atoms): 59 to 255 s each on 16 vCPUs (AMD EPYC, Intel Xeon).", "rev-vdW-DF2 force constants of an adsorbate by finite differences in our DFT code, 8 runs (88 to 116 atoms): 416 to 1,589 s each on 16 vCPUs (AMD EPYC, Intel Xeon)."]}